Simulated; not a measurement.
{"formula": "V2CuGa", "space_group": "Pmmm", "property": "optical response and colour of a metal", "method": {"name": "r²SCAN", "program": "dft", "known_error": "In our tests on 21 metals, its reflectance near 633 nm missed the measured one by 4 percentage points in the median, but by 19 to 28 in copper, TiN and AuAl₂, and in an earlier test by 38 in VN."}, "notes": ["The spectrum is that of independent particles, without local fields or spin–orbit coupling. The free electrons' damping isn't calculated, but taken as 0.1 eV. The transitions between bands are smeared by 0.1 eV, and their lifetimes, which would smooth peaks and dips, are left out.", "A reflectance is a flat surface's at normal incidence, and the colour is that of its mirror reflection in daylight. They and ε are means over polarisations. The film is free-standing and has that mean ε, and the sunlight is AM1.5G. The sphere is far smaller than the wavelength, and a value for a range is a mean over photon energy.", "r²SCAN puts the filled d bands of Cu too high, so any transitions from them begin too low, in a true metal by some tenths of an eV. These are the figures of the magnetic order that is given, and can change much with that order. The plasma energy and colour can be far off if the moments are false.", "The lowest plasmon is taken as the first energy at which ε₁ rises through zero with an ε₂ under 2, or under 5 if that zero is sharp. The strongest peak of energy loss can lie far higher. Over 8 eV ε₁ often grazes zero, so the plasmon can be many eV wide, and another zero could have counted. Its energy hasn't been tested against measurement.", "The remaining notes are on the crystal's structure and ground state.", "r²SCAN can give a metal moments that are too large, or that the real one lacks, and can choose the wrong order."], "values": {"unscreened_plasma_energy_of_free_electrons_eV": 3.76, "least_unscreened_plasma_energy_over_polarisations_eV": 3.07, "polarisation_of_plasmon_and_onset": "along c", "lowest_plasmon_eV": 16.99, "interband_onset_eV": null, "reflectance_percent": {"450 nm": 58, "550 nm": 55, "633 nm": 53, "650 nm": 53}, "permittivity_at_633_nm": {"ε1": 13, "ε2": 26}, "interband_ε2": {"0.5 eV": 37, "0.75 eV": 23, "1 eV": 18, "1.25 eV": 18, "1.5 eV": 20, "2 eV": 26, "3 eV": 19, "5 eV": 9.4}, "colour_CIELAB": {"L*": 79, "a*": -2, "b*": -3, "C*": 3}, "sunlight_absorbed_by_an_opaque_piece_percent": 46, "daylight_through_a_10_nm_film_percent": 15, "width_of_hyperbolic_range_eV": 0.0, "absorption_of_a_small_sphere_in_water_um2_per_um3": {"400 to 700 nm": 10, "700 to 1350 nm": 4.6}, "mean_interband_ε2_from_800_to_2500_nm": 22}, "structure": {"cell": {"a": 2.612, "b": 4.029, "c": 5.084}, "sites": [["V", "2q", 0, 0, 0.2469], ["Cu", "1f", 0.5, 0.5, 0], ["Ga", "1h", 0.5, 0.5, 0.5]], "relaxed_in": "r²SCAN", "starting_structure": "a calculated one from the Alexandria database"}, "ground_state": {"method": "r²SCAN", "program": "dft", "energy_above_hull_meV_per_atom": 37, "magnetic_order": "antiferromagnetic"}, "notes_on_the_results": {"notes": ["The free electrons' plasma energy is 3.76 eV (4.0 along a, 3.1 along b and 4.1 along c). The plasmon is given for light polarised along c, where the crystal conducts best. That polarisation's ε₁ first rises through zero at 0.85 eV, but with an ε₂ of 25 that is too damped to count as a plasmon. The lowest zero that is sharp, or has little loss, is the plasmon at 16.99 eV.", "Up to 8 eV, the mean ε₂ of the transitions between bands has a local peak of 30 at 2.4 eV. For light polarised along c, the ε₂ of the transitions between bands is already over 1 at 0.3 eV, the lowest energy that is looked at, so no onset is given. A clear window, in which it stays under 1 just above the plasmon, is looked for only where the plasmon lies under 5 eV.", "At 633 nm, depending on the polarisation, it reflects 54% along a, 50% along b and 55% along c, a contrast of 5 points.", "The absorption of a small sphere of it in water has no strong, clear peak between 0.5 and 5 eV, but rises to 51 μm² per μm³ by 5 eV. The sphere's plasmon needs ε₁ near −3.5 and a small ε₂.", "From 4.93 eV to 5.64 eV, ε₁ is negative for one polarisation and positive for another, and that is the widest of several such stretches. But to count as hyperbolic it has to be larger in size than ε₂ in both, and no such range is 0.05 eV wide. Within that stretch it comes nearest at 5.16 eV, where ε is 1.3 + 10i along a, 0.19 + 7.4i along b and −1.4 + 10i along c."]}, "run_times": {"this_property": ["r²SCAN single point with independent-particle optics (8 atoms, 800 k-points, 200-point k-mesh for the optics, 113 bands, k·p interpolation between the k-points, spin-polarised): 97 s on 16 vCPUs (Intel Xeon)."]}}